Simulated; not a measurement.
{"material": "amorphous Si₀.₇Hf₀.₃O₂ on GaAs", "family": "amorphous insulators on silicon, germanium and other cubic channels", "design": {"channel": "GaAs", "host": "Si", "guest": "Hf", "share": 0.3, "nitrogen": 0}, "what": "one cell of amorphous Si₀.₇Hf₀.₃O₂", "formula": "Hf11O74Si26", "method": "Quenched from the melt with the learned potential PET-MAD, which also gave the vibrations, and relaxed with its cell in r²SCAN (our DFT code). The gap with vibrations is from one snapshot, so its difference from the gap at rest is noisy. A gap is at Γ. It passes over one filled level for every 20 anions, and up to as many empty ones that are spread over fewer than ten atoms. The optical permittivity is from r²SCAN in VASP.", "check_against_measurements": {"summary": "This method failed its check, against internal photoemission from one group on 12 channels and photoemission from seven groups on silicon. Between channels, a change in the insulator's conduction edge over the channel's valence edge was 0.68 eV off (root mean square), where 0.5 was allowed and predicting no change gives 0.70. A change of insulator was 0.69 eV off for electrons, against 0.64, and 0.87 for holes, against 0.92. Without silica, both were about twice as far off as predicting no change. Against internal photoemission, the conduction edges of insulators other than silica lay 0.5 eV too low on silicon, on average, and 0.5 eV too high on germanium. Barriers for holes were 0.7 eV too high on average, and Al₂O₃'s and HfO₂'s on silicon 0.9 to 2.3 eV too high. Nine of the alloy channels weren't compared, SiGe among them. The channel's gap, which the barrier for electrons subtracts, is unchecked, as are the density, the permittivity and the bonds.", "properties": {}}, "caveats": ["By our own rule, a cell is partly crystallised if its cations' strongest Bragg peak is over half a perfect crystal's. Glassy ones have 0.15 to 0.4 of it, and some lie between.", "The hybrid's gaps of these glasses can miss those of real films by about 2 eV either way. Silica's is 9.9 eV against a measured 8.9 (Afanas'ev and Stesmans, 2000)."], "quench_ps": 13.8, "partly_crystallised": false, "density_g_cm3": 3.359, "optical_permittivity_zz": 2.321, "gap_ev": {"r2scan": 5.598, "hse06": 6.633, "dielectric_dependent_pbe0": 9.173, "dielectric_dependent_pbe0_with_vibrations": 8.801}, "cations": {"Hf": {"anions_around": 4.727, "median_bond_angstrom": 1.95}, "Si": {"anions_around": 4.0, "median_bond_angstrom": 1.623}}, "largest_force_left_ev_angstrom": 0.051, "structure_from_learned_potential": {"lattice_angstrom": [[12.277, 0.0, 0.0], [0.0, 12.277, 0.0], [0.0, 0.0, 12.277]], "sites_fractional": [["O", 0.7848, 0.1081, 0.2264], ["O", 0.2598, 0.3273, 0.5001], ["O", 0.6154, 0.0623, 0.4188], ["O", 0.311, 0.618, 0.6013], ["Si", 0.8871, 0.0733, 0.3065], ["Si", 0.4821, 0.0628, 0.4248], ["Hf", 0.8155, 0.7989, 0.3412], ["Si", 0.6993, 0.7113, 0.1468], ["O", 0.4391, 0.0601, 0.2986], ["O", 0.4216, 0.7316, 0.8119], ["O", 0.7066, 0.8449, 0.1648], ["Si", 0.307, 0.9486, 0.5345], ["O", 0.6711, 0.8363, 0.6913], ["O", 0.788, 0.8955, 0.9399], ["O", 0.0672, 0.2216, 0.4708], ["Si", 0.9637, 0.3801, 0.6635], ["Hf", 0.3022, 0.4291, 0.3824], ["O", 0.9424, 0.7636, 0.9919], ["O", 0.2575, 0.3169, 0.0999], ["Hf", 0.281, 0.1273, 0.738], ["O", 0.9987, 0.1637, 0.9123], ["Si", 0.8666, 0.658, 0.9676], ["O", 0.4481, 0.1728, 0.4879], ["Si", 0.8008, 0.5596, 0.7458], ["O", 0.4244, 0.2346, 0.7002], ["O", 0.7105, 0.4841, 0.808], ["Si", 0.3248, 0.2684, 0.2015], ["O", 0.5747, 0.663, 0.1528], ["O", 0.153, 0.5292, 0.051], ["O", 0.997, 0.4656, 0.1858], ["O", 0.0814, 0.393, 0.602], ["O", 0.7445, 0.6179, 0.6436], ["O", 0.7596, 0.0624, 0.772], ["Si", 0.0291, 0.4555, 0.3124], ["O", 0.143, 0.7234, 0.3407], ["O", 0.0193, 0.3655, 0.9933], ["O", 0.7442, 0.2784, 0.8359], ["O", 0.5118, 0.6564, 0.5383], ["O", 0.9864, 0.3229, 0.7788], ["Si", 0.0811, 0.0613, 0.9336], ["Si", 0.7124, 0.1525, 0.8561], ["Si", 0.4072, 0.5837, 0.5163], ["O", 0.894, 0.9548, 0.1049], ["O", 0.9446, 0.7544, 0.422], ["O", 0.7759, 0.6719, 0.2464], ["O", 0.5364, 0.9177, 0.869], ["O", 0.8579, 0.1729, 0.4049], ["O", 0.2363, 0.6571, 0.906], ["Si", 0.4527, 0.7037, 0.1209], ["O", 0.1498, 0.0923, 0.0442], ["Si", 0.6547, 0.3672, 0.7919], ["Si", 0.2243, 0.7182, 0.5976], ["O", 0.5697, 0.0289, 0.1243], ["O", 0.3956, 0.7658, 0.2219], ["O", 0.1813, 0.0633, 0.8458], ["O", 0.8425, 0.6458, 0.8371], ["O", 0.4745, 0.7879, 0.0211], ["Si", 0.052, 0.6803, 0.4246], ["Hf", 0.6871, 0.9266, 0.816], ["O", 0.5387, 0.3444, 0.8594], ["Si", 0.0303, 0.4797, 0.0591], ["Si", 0.9139, 0.8919, 0.9924], ["Hf", 0.6821, 0.1909, 0.3565], ["O", 0.2458, 0.2015, 0.2816], ["O", 0.6199, 0.3448, 0.668], ["O", 0.2743, 0.8205, 0.5296], ["Si", 0.4446, 0.8318, 0.9017], ["O", 0.8961, 0.307, 0.5724], ["O", 0.3483, 0.5836, 0.3975], ["O", 0.9483, 0.3615, 0.3627], ["Si", 0.4845, 0.2295, 0.8193], ["Hf", 0.2596, 0.198, 0.9946], ["O", 0.0112, 0.0965, 0.2811], ["O", 0.3906, 0.3564, 0.2714], ["Hf", 0.7317, 0.0005, 0.1013], ["O", 0.3632, 0.6111, 0.0782], ["O", 0.3984, 0.1766, 0.1292], ["O", 0.5801, 0.21, 0.237], ["Si", 0.9425, 0.2678, 0.4541], ["Hf", 0.6491, 0.7258, 0.5806], ["O", 0.9005, 0.4905, 0.6924], ["Hf", 0.2393, 0.7962, 0.2387], ["Si", 0.2876, 0.7499, 0.8288], ["Si", 0.044, 0.2868, 0.8907], ["O", 0.0094, 0.5605, 0.3885], ["O", 0.2072, 0.95, 0.2398], ["O", 0.5812, 0.1413, 0.8251], ["O", 0.7049, 0.7886, 0.4498], ["Hf", 0.5089, 0.3082, 0.5569], ["O", 0.8591, 0.9551, 0.3488], ["O", 0.7511, 0.6703, 0.0309], ["Si", 0.1503, 0.2879, 0.5563], ["O", 0.1772, 0.28, 0.8827], ["O", 0.1575, 0.4292, 0.3197], ["O", 0.3132, 0.8654, 0.8958], ["O", 0.1096, 0.68, 0.5453], ["Hf", 0.1646, 0.0739, 0.3249], ["O", 0.2112, 0.7582, 0.7229], ["O", 0.6306, 0.3043, 0.4508], ["O", 0.0117, 0.9507, 0.9255], ["O", 0.4291, 0.9565, 0.4822], ["Si", 0.501, 0.1135, 0.1932], ["O", 0.9382, 0.5557, 0.005], ["O", 0.3808, 0.175, 0.884], ["Si", 0.2365, 0.6304, 0.0355], ["O", 0.3143, 0.9967, 0.657], ["O", 0.4345, 0.4508, 0.522], ["O", 0.1762, 0.2036, 0.6519], ["O", 0.7288, 0.1069, 0.9777], ["O", 0.1905, 0.7345, 0.1021], ["O", 0.2192, 0.0185, 0.4654]]}, "structure_after_r2scan": {"lattice_angstrom": [[12.183, -0.495, -0.285], [-0.495, 12.412, -0.26], [-0.285, -0.26, 12.708]], "sites_fractional": [["O", 0.7754, 0.0972, 0.2458], ["O", 0.2627, 0.3476, 0.5202], ["O", 0.6083, 0.0793, 0.4283], ["O", 0.3317, 0.6237, 0.5849], ["Si", 0.8738, 0.0669, 0.3279], ["Si", 0.474, 0.0766, 0.4312], ["Hf", 0.8472, 0.7933, 0.353], ["Si", 0.6873, 0.7268, 0.1227], ["O", 0.4294, 0.0714, 0.3071], ["O", 0.4043, 0.6905, 0.8055], ["O", 0.6724, 0.8524, 0.1015], ["Si", 0.2998, 0.9518, 0.5336], ["O", 0.7078, 0.8456, 0.6635], ["O", 0.814, 0.8779, 0.8951], ["O", 0.0664, 0.24, 0.4854], ["Si", 0.968, 0.3866, 0.6717], ["Hf", 0.3069, 0.427, 0.3951], ["O", 0.9395, 0.7796, 0.0249], ["O", 0.263, 0.3292, 0.1242], ["Hf", 0.2753, 0.1341, 0.7379], ["O", 0.9842, 0.1633, 0.909], ["Si", 0.8748, 0.6632, 0.9928], ["O", 0.4442, 0.1846, 0.4949], ["Si", 0.8267, 0.5553, 0.7744], ["O", 0.4234, 0.242, 0.7055], ["O", 0.7461, 0.4699, 0.8337], ["Si", 0.3189, 0.2623, 0.2162], ["O", 0.5649, 0.6635, 0.1313], ["O", 0.1401, 0.5155, 0.0408], ["O", 0.0042, 0.4268, 0.1782], ["O", 0.0925, 0.4018, 0.6296], ["O", 0.7544, 0.6134, 0.6888], ["O", 0.7182, 0.0682, 0.7658], ["Si", 0.0317, 0.4455, 0.3031], ["O", 0.1875, 0.7, 0.3165], ["O", 0.971, 0.3752, 0.9754], ["O", 0.7347, 0.2649, 0.8644], ["O", 0.5426, 0.6634, 0.5437], ["O", 0.9682, 0.3105, 0.7714], ["Si", 0.0762, 0.0753, 0.929], ["Si", 0.6811, 0.1413, 0.8636], ["Si", 0.4344, 0.5849, 0.5192], ["O", 0.8703, 0.9716, 0.0857], ["O", 0.0029, 0.7717, 0.3754], ["O", 0.7644, 0.7251, 0.2303], ["O", 0.544, 0.8766, 0.8338], ["O", 0.8585, 0.1736, 0.4175], ["O", 0.21, 0.6412, 0.8921], ["Si", 0.4464, 0.7054, 0.0958], ["O", 0.1511, 0.1203, 0.0344], ["Si", 0.6698, 0.3605, 0.8106], ["Si", 0.2351, 0.706, 0.5818], ["O", 0.5548, 0.0414, 0.1372], ["O", 0.3978, 0.7768, 0.1897], ["O", 0.1666, 0.0813, 0.838], ["O", 0.8805, 0.6386, 0.8664], ["O", 0.4697, 0.7808, 0.9973], ["Si", 0.0831, 0.6747, 0.3872], ["Hf", 0.6973, 0.9166, 0.7991], ["O", 0.548, 0.3584, 0.8648], ["Si", 0.0135, 0.4724, 0.0608], ["Si", 0.9095, 0.899, 0.9891], ["Hf", 0.6848, 0.204, 0.3728], ["O", 0.2296, 0.1911, 0.2792], ["O", 0.6368, 0.3359, 0.6874], ["O", 0.2759, 0.8226, 0.5395], ["Si", 0.4432, 0.804, 0.8763], ["O", 0.8975, 0.3282, 0.5677], ["O", 0.3836, 0.5724, 0.3988], ["O", 0.9482, 0.3604, 0.3641], ["Si", 0.4756, 0.2477, 0.8265], ["Hf", 0.25, 0.2399, 0.9954], ["O", 0.0002, 0.0764, 0.302], ["O", 0.3899, 0.342, 0.3005], ["Hf", 0.7117, 0.0078, 0.1064], ["O", 0.3495, 0.6092, 0.0568], ["O", 0.3932, 0.1831, 0.1442], ["O", 0.5836, 0.219, 0.2543], ["Si", 0.9454, 0.279, 0.4602], ["Hf", 0.6942, 0.7082, 0.5892], ["O", 0.9201, 0.4977, 0.7096], ["Hf", 0.2428, 0.7953, 0.2103], ["Si", 0.2738, 0.7193, 0.8122], ["Si", 0.0158, 0.2909, 0.8893], ["O", 0.008, 0.5659, 0.3449], ["O", 0.1938, 0.9403, 0.2256], ["O", 0.5479, 0.1472, 0.8472], ["O", 0.7825, 0.7243, 0.4685], ["Hf", 0.5201, 0.3159, 0.5716], ["O", 0.8385, 0.9505, 0.372], ["O", 0.7484, 0.6659, 0.028], ["Si", 0.1545, 0.3036, 0.5743], ["O", 0.15, 0.3095, 0.9025], ["O", 0.159, 0.4298, 0.332], ["O", 0.3152, 0.8422, 0.8632], ["O", 0.1286, 0.659, 0.5078], ["Hf", 0.1585, 0.055, 0.3197], ["O", 0.2011, 0.718, 0.7034], ["O", 0.639, 0.3118, 0.47], ["O", 0.0187, 0.9566, 0.9388], ["O", 0.4209, 0.9701, 0.4848], ["Si", 0.4931, 0.1239, 0.2067], ["O", 0.9344, 0.5699, 0.0528], ["O", 0.3613, 0.2158, 0.8845], ["Si", 0.2206, 0.6211, 0.0176], ["O", 0.301, 0.0095, 0.6501], ["O", 0.457, 0.4569, 0.5397], ["O", 0.1793, 0.2161, 0.6591], ["O", 0.7034, 0.0739, 0.967], ["O", 0.1803, 0.7254, 0.081], ["O", 0.2108, 0.0039, 0.4559]]}, "run_times": ["r²SCAN and HSE06 on the channel's crystal in our DFT code (8 atoms): 46 s on 16 vCPUs (Intel Xeon).", "melt, quench and vibrations of the glass with PET-MAD, 6 runs (111 atoms): 2,100 to 2,562 s each on 4 vCPUs (AMD EPYC).", "r²SCAN relaxation of the glass in our DFT code, 6 runs (111 atoms): 136 to 384 s each on 16 vCPUs (AMD EPYC, Intel Xeon).", "levels of the glass in our DFT code, once with HSE06 and twice with dielectric-dependent PBE0, 6 runs (111 atoms): 381 to 595 s each on 16 vCPUs (AMD EPYC, Intel Xeon).", "melt and quench of the insulator on the channel with PET-MAD, 10 runs (241 atoms): 856 to 1,447 s each on 16 vCPUs (AMD EPYC, Intel Xeon).", "r²SCAN relaxation of the stack in our DFT code, 10 runs (241 atoms): 224 to 733 s each on 16 vCPUs (AMD EPYC, Intel Xeon)."]}